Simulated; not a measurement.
{"formula": "Y3Rh2PtZn3", "space_group": "P-62m", "property": "optical response and colour of a metal", "method": {"name": "r²SCAN", "program": "dft", "known_error": "In our tests on 21 metals, its reflectance near 633 nm missed the measured one by 4 percentage points in the median, but by 19 to 28 in copper, TiN and AuAl₂, and in an earlier test by 38 in VN."}, "notes": ["The spectrum is that of independent particles, without local fields or spin–orbit coupling. The free electrons' damping isn't calculated, but taken as 0.1 eV. The transitions between bands are smeared by 0.1 eV, and their lifetimes, which would smooth peaks and dips, are left out.", "A reflectance is a flat surface's at normal incidence, and the colour is that of its mirror reflection in daylight. They and ε are means over polarisations. The film is free-standing and has that mean ε, and the sunlight is AM1.5G. The sphere is far smaller than the wavelength, and a value for a range is a mean over photon energy.", "The lowest plasmon is taken as the first energy at which ε₁ rises through zero with an ε₂ under 2, or under 5 if that zero is sharp. The strongest peak of energy loss can lie far higher. Over 8 eV ε₁ often grazes zero, so the plasmon can be many eV wide, and another zero could have counted. Its energy hasn't been tested against measurement."], "values": {"unscreened_plasma_energy_of_free_electrons_eV": 3.98, "least_unscreened_plasma_energy_over_polarisations_eV": 3.53, "polarisation_of_plasmon_and_onset": "along c", "lowest_plasmon_eV": 12.69, "interband_onset_eV": null, "reflectance_percent": {"450 nm": 54, "550 nm": 56, "633 nm": 57, "650 nm": 57}, "permittivity_at_633_nm": {"ε1": -2.5, "ε2": 18}, "interband_ε2": {"0.5 eV": 66, "0.75 eV": 51, "1 eV": 38, "1.25 eV": 45, "1.5 eV": 24, "2 eV": 18, "3 eV": 13, "5 eV": 5.5}, "plasmonic_quality_−ε1/ε2_at_633_nm": 0.14, "colour_CIELAB": {"L*": 79, "a*": 1, "b*": 2, "C*": 2}, "sunlight_absorbed_by_an_opaque_piece_percent": 38, "daylight_through_a_10_nm_film_percent": 25, "width_of_hyperbolic_range_eV": 0.0, "absorption_of_a_small_sphere_in_water_um2_per_um3": {"400 to 700 nm": 17, "700 to 1350 nm": 4.7}, "mean_interband_ε2_from_800_to_2500_nm": 44}, "structure": {"cell": {"a": 7.125, "c": 3.887}, "sites": [["Y", "3f", 0.4093, 0, 0], ["Rh", "2d", "1/3", "2/3", 0.5], ["Pt", "1a", 0, 0, 0], ["Zn", "3g", 0.7497, 0, 0.5]], "relaxed_in": "r²SCAN", "starting_structure": "a calculated one from the Open Quantum Materials Database"}, "ground_state": {"method": "r²SCAN", "program": "dft", "energy_above_hull_meV_per_atom": 25, "magnetic_order": "none"}, "notes_on_the_results": {"notes": ["The free electrons' plasma energy is 3.98 eV (3.5 across c and 4.7 along c). The plasmon is given for light polarised along c, where the crystal conducts best. That polarisation's ε₁ first rises through zero at 1.52 eV, but with an ε₂ of 16 that is too damped to count as a plasmon. The lowest zero that is sharp, or has little loss, is the plasmon at 12.69 eV.", "For light polarised along c, the ε₂ of the transitions between bands is already over 1 at 0.3 eV, the lowest energy that is looked at, so no onset is given. A clear window, in which it stays under 1 just above the plasmon, is looked for only where the plasmon lies under 5 eV.", "At 633 nm, by axis, ε is −6.0 + 16i across c and 4.5 + 24i along c. Depending on the polarisation, it reflects 59% across c and 54% along c, a contrast of 5 points.", "The absorption of a small sphere of it in water has no strong, clear peak between 0.5 and 5 eV, but rises to 88 μm² per μm³ by 5 eV. The sphere's plasmon needs ε₁ near −3.5 and a small ε₂.", "From 1.53 eV to 2.23 eV, ε₁ is negative for one polarisation and positive for another, and that is the widest of several such stretches. But to count as hyperbolic it has to be larger in size than ε₂ in both, and no such range is 0.05 eV wide. Within that stretch it comes nearest at 1.84 eV, where ε is −8.7 + 15i across c and 6.4 + 21i along c."]}, "run_times": {"this_property": ["r²SCAN single point with independent-particle optics (9 atoms, 396 k-points, 142 bands, k·p interpolation between the k-points): 89 s on 4 vCPUs (AMD EPYC)."]}}